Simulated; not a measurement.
{"material": "amorphous Zn₅₃Sn₃₄W₁₃ oxide", "nominal_atomic_percent": {"O": 61.54, "Sn": 13.08, "W": 5.0, "Zn": 20.38}, "how_its_cells_were_made": "The learned potential PET-MAD-S 1.6 cooled 6 melts of about 100 atoms (starting temperature 2900 to 3900 K) at 64 to 85 K/ps, with its pressure corrected to DFT's, to 45% of their starting temperature, and then to 300 K in a few ps. VASP, in r²SCAN+rVV10 without spin, then relaxed each glass's atoms and volume at 0 K. Springs kept the hot anions from pairing. So fast a quench leaves more disorder than a real glass has, and the composition may really crystallise or unmix.", "cell": "Number 4 of 6. One cell's values scatter about the glass's.", "atoms_in_the_cell": {"O": 61, "Sn": 13, "W": 5, "Zn": 20}, "structure": {"method": "A learned potential's quench, last relaxed in r²SCAN+rVV10 by our DFT code.", "cubic_cell_side_angstrom": 10.87, "positions_angstrom": {"O": [[9.23, 0.51, 6.1], [4.54, 9.17, 6.01], [6.57, 3.96, 8.11], [6.73, 9.79, 2.69], [8.53, 5.35, 6.94], [0.67, 9.83, 5.5], [5.96, 1.01, 10.74], [2.5, 8.82, 10.35], [3.9, 5.66, 8.7], [9.2, 9.13, 8.39], [10.62, 4.13, 9.53], [7.84, 6.93, 3.37], [5.83, 0.78, 5.17], [1.11, 6.4, 8.86], [7.89, 3.59, 10.3], [0.45, 10.44, 10.58], [0.45, 2.32, 0.45], [9.92, 1.79, 3.95], [0.62, 1.99, 6.04], [4.17, 10.42, 8.86], [6.71, 1.91, 2.46], [7.65, 2.81, 5.63], [3.98, 10.79, 3.43], [9.63, 5.32, 1.27], [9.93, 7.7, 5.68], [6.39, 8.36, 8.82], [9.16, 1.27, 9.59], [3.68, 5.45, 6.02], [3.07, 0.49, 6.26], [8.95, 6.19, 9.54], [8.12, 4.1, 3.04], [1.77, 8.74, 2.36], [1.85, 1.49, 9.03], [10.85, 6.5, 3.29], [1.66, 4.96, 0.38], [1.21, 5.61, 6.12], [1.16, 3.86, 3.24], [7.64, 7.23, 0.72], [5.02, 7.87, 3.44], [10.0, 4.02, 5.07], [3.35, 5.66, 3.1], [4.32, 2.9, 2.43], [9.49, 2.82, 7.55], [5.73, 4.29, 4.45], [9.15, 0.65, 1.45], [2.83, 7.74, 7.4], [1.06, 0.56, 2.81], [2.85, 2.83, 4.97], [9.89, 9.04, 2.97], [2.32, 7.9, 4.8], [6.64, 0.65, 8.06], [6.37, 6.53, 5.93], [2.0, 3.97, 8.02], [4.25, 2.53, 7.57], [1.58, 9.98, 8.07], [10.31, 7.74, 0.3], [7.61, 9.79, 10.73], [6.05, 4.7, 1.41], [3.02, 0.42, 0.38], [7.06, 9.19, 5.61], [3.64, 3.37, 10.57]], "Sn": [[8.31, 8.12, 9.77], [8.77, 4.34, 8.67], [9.33, 7.22, 2.11], [0.44, 8.25, 4.21], [6.1, 10.24, 9.5], [2.34, 2.19, 7.08], [5.51, 9.8, 4.29], [6.77, 4.58, 6.23], [2.55, 9.41, 6.24], [2.34, 4.84, 4.63], [10.86, 5.85, 10.51], [1.67, 3.35, 9.95], [1.1, 2.03, 4.07]], "W": [[10.22, 0.97, 0.06], [2.49, 10.43, 9.59], [2.48, 6.02, 7.69], [9.41, 2.37, 5.81], [6.44, 3.63, 2.81]], "Zn": [[4.37, 1.73, 4.06], [10.21, 9.54, 6.9], [4.89, 6.33, 4.65], [3.22, 4.39, 1.56], [4.67, 3.87, 8.87], [9.95, 0.04, 3.18], [4.37, 1.84, 0.73], [0.97, 8.75, 0.68], [10.13, 4.49, 3.08], [4.94, 0.89, 6.91], [6.54, 7.92, 2.2], [10.17, 5.78, 6.0], [5.89, 8.13, 6.98], [8.08, 7.64, 5.12], [2.62, 10.53, 2.16], [7.42, 0.09, 6.31], [7.13, 0.27, 1.43], [3.16, 7.63, 2.99], [7.74, 5.19, 0.51], [7.13, 2.07, 9.43]]}}, "density": {"method": "The volume that VASP's r²SCAN+rVV10 gave after the learned potential's quench.", "known_error": "It was 4% from the measured density (root mean square) in 45 oxide glasses and dense films.", "g_per_cm3": 6.14}, "thermal_conductivity": {"method": "Calculated by the harmonic theory of Allen and Feldman, in r²SCAN+rVV10 without spin, by our plane-wave PAW DFT code. That relaxed the cell's atoms again at its volume, to 0.003 eV/Å, and found its force constants by perturbation theory, at 500 eV and Γ. They were interpolated to 4×4×4 wavevectors, with the long-ranged forces of the Born charges. A mode's diffusivity sums its couplings to the others by the heat flux, and we gave that sum's delta function a Gaussian's standard deviation of 1 meV, which is four spacings of the lower half of the modes. The modes have Bose–Einstein statistics, and the structure is frozen at every temperature. Anharmonicity, the long free paths of sound waves, any electrons' heat and a film's interfaces are left out.", "known_error": "It usually reads low, and it failed its check on films. For about 55 bulk oxide glasses at room temperature, it gave a median 0.8 of the measured value, and 0.65 to 1.1 for eight in ten. About a quarter of those were measured as diffusivities, which we multiplied by our own heat capacities. For 19 oxide and nitride films the median was 0.8 too, but that range was 0.5 to 1.6, and it predicted the changes between one laboratory's films no better than assuming none. In–Zn and In–Ga–Zn oxides read 0.45 to 0.75, and no oxide of Hf or Zr could be checked. Other temperatures are nearly unchecked, and the cold values can be much lower still, as Si₃N₄'s was at 100 K.", "at_300_k_w_per_m_k": 0.68, "along_x_y_and_z_at_300_k_w_per_m_k": [0.674, 0.689, 0.675], "by_temperature_w_per_m_k": {"100 K": 0.389, "150 K": 0.507, "200 K": 0.587, "250 K": 0.641, "300 K": 0.68, "400 K": 0.726, "500 K": 0.752, "600 K": 0.767}}, "dielectric_response": {"method": "Perturbation theory in r²SCAN+rVV10 by our DFT code, on a shifted 2×2×2 mesh, with the ions' part from the harmonic modes at Γ. One soft mode can dominate that part in a cell.", "known_error": "These weren't themselves checked against measurements. In 356 oxide cells both constants were a median 2% above those of a method in VASP, whose static constant erred by about 25% against measured oxides. That one was 1.6 to 1.8 times too high for five of nine films with much La or Zr, and only 0.4 to 0.6 of the four highest measured constants, those of Nb₂O₅, SrTa₂O₆, LaLuO₃ and a bismuth borate.", "electronic_dielectric_constant": 4.08, "static_dielectric_constant": 14.3, "mean_born_charges_e": {"O": -2.03, "Sn": 3.94, "W": 5.54, "Zn": 2.23}}, "run_times": ["r²SCAN+rVV10 relaxation, perturbation theory with a field and Allen–Feldman sums in our DFT code (99 atoms): 614 s on 16 vCPUs (AMD EPYC)."]}